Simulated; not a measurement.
{"formula": "CdCr2O4", "space_group": "Fd-3m", "property": "relaxed structure and ground state", "method": {"name": "r²SCANh", "program": "dft", "in_general": "The crystal is relaxed with density functional theory in a plane-wave PAW code, using r²SCANh, a hybrid of r²SCAN with a tenth of exact exchange, with spin. DFT starts from a learned potential's guess (PET-MAD or PET-OMat) where that lies near the starting structure, and from the starting structure too where the guess goes far. A few collinear magnetic orders are tried wherever a moment survives, and the relaxation keeps the starting symmetry unless such an order lowers it. All this is at 0 K, for perfectly ordered crystals, without zero-point energy, spin–orbit coupling, a Hubbard U or long-range dispersion forces. Here r²SCAN relaxes each crystal first and searches its magnetic orders. r²SCANh then relaxes it again on a coarser k-mesh, and its energy is corrected to the usual mesh by the change that r²SCAN shows between the two. That leaves an error of about 2 meV per atom in an insulator, and up to 20 in a metal. Where both functionals give a crystal no moments and a gap of over 0.15 eV, and r²SCAN shows that the coarser mesh displaces its structure, that is corrected in the same way."}, "values": {"volume_Å3_per_atom": 11.32, "density_g_per_cm3": 5.88, "formation_energy_eV_per_atom": -2.199, "band_gap_eV": 3.51, "least_direct_gap_eV": 3.67, "magnetic_order": "antiferromagnetic", "net_spin_moment_μB_per_formula_unit": 0.0, "largest_atomic_spin_moment_μB": 2.47}, "structure": {"origin_choice": 2, "cell": {"a": 8.591}, "sites": [["Cd", "8a", 0.125, 0.125, 0.125], ["Cr", "16d", 0.5, 0.5, 0.5], ["O", "32e", 0.2685, 0.2685, 0.2685]], "relaxed_in": "r²SCANh", "starting_structure": "a measured one from the Crystallography Open Database", "before_relaxation": {"space_group": "Fd-3m", "origin_choice": 2, "cell": {"a": 8.596}, "sites": [["Cd", "8a", 0.125, 0.125, 0.125], ["Cr", "16d", 0.5, 0.5, 0.5], ["O", "32e", 0.2646, 0.2646, 0.2646]]}}, "measured": ["Measured at an unlisted temperature: a = 8.596 Å (Raccah et al., Journal of Applied Physics, 1966; COD 9012052). The relaxed volume is 0.2% smaller. In the measured cell, the relaxed fractional coordinates put every atom within 0.06 Å of its measured place."], "notes_on_the_results": {"notes": ["Relaxed CdCr₂O₄: space group Fd-3m, 14 atoms in the primitive cell, 11.32 Å³ per atom, 5.88 g/cm³", "Neighbours: Cd has 4 O at 2.13 Å [CdO₄ tetrahedron]. Cr has 6 O at 2.00 Å [CrO₆ octahedron, angles 81 to 99°]. O has 3 Cr at 2.00 Å and 1 Cd at 2.13 Å. The shortest Cr–Cr distance is 3.04 Å, Cd–Cr 3.56 Å and Cd–Cd 3.72 Å.", "Formation energy: −2.199 eV per atom, from hcp Cd (space group P6_3/mmc), antiferromagnetic bcc Cr (space group Im-3m) and O₂ molecules.", "Magnetism: antiferromagnetic, with no net moment. Spins are opposed in 1/3 of the Cr–Cr pairs at 3.04 Å. The spins form (100) layers 2.1 Å apart, two up and two down. The moments within atomic spheres, whose radii are about 0.4 of each atom's shortest bond and so grow with it, are Cr ±2.47 μB. r²SCAN searched the magnetic orders from six collinear starts, and its best with opposed spins was then relaxed in r²SCANh, as were parallel spins. In r²SCANh it lies 0.2 meV per Cr below them, which is too little to rank them. In r²SCAN itself, the best order with opposed spins lies 1.6 meV per Cr below parallel spins.", "This order strains the crystal by up to 0.4% and shifts atoms by up to 0.01 Å, which is averaged out in the structure above.", "r²SCAN had relaxed the crystal to 11.40 Å³ per atom.", "Band gap (r²SCANh): 3.51 eV, indirect. The least direct gap is 3.67 eV. That is in the zone of the magnetic cell, which is twice as large as the crystal's primitive cell and folds its bands. On this structure r²SCAN's gap is 2.27 eV, and its least direct gap is 2.36 eV."]}, "run_times": {"this_calculation": ["r²SCAN single point, 12 runs: from 7 s (14 atoms, 4×4×4 k-mesh, light settings) to 58 s (28 atoms, 32 k-points, spin-polarised, light settings) on 4 vCPUs (Intel Xeon), summing to 6.1 min.", "r²SCAN single point, 2 runs (28 atoms, 108 k-points, spin-polarised): 23 to 24 s each on 16 vCPUs (AMD EPYC).", "r²SCAN relaxation (14 atoms, 4×4×4 k-mesh, spin-polarised, 5 steps): 55 s on 4 vCPUs (Intel Xeon).", "r²SCAN relaxation, 2 runs (spin-polarised): 21 s (14 atoms, 4×4×4 k-mesh, 4 steps) and 47 s (28 atoms, 36 k-points, 5 steps) on 16 vCPUs (AMD EPYC).", "r²SCANh single point, 2 runs (28 atoms, 32 k-points, spin-polarised): 76 s to 1.8 min each on 32 vCPUs (AMD EPYC).", "r²SCANh single point, 3 runs (spin-polarised): from 41 s (14 atoms, 4×4×4 k-mesh) to 2.6 min (28 atoms, 32 k-points) on 16 vCPUs, summing to 4.1 min.", "PBEsol+U single point, 2 runs (spin-polarised): 6 s (14 atoms, 16 k-points) and 20 s (28 atoms, 8 k-points) on 4 vCPUs (Intel Xeon).", "r²SCANh relaxation (28 atoms, 32 k-points, spin-polarised, 4 steps): 7.0 min on 32 vCPUs (Intel Xeon).", "r²SCANh relaxation (14 atoms, 4×4×4 k-mesh, spin-polarised, 4 steps): 82 s on 16 vCPUs (AMD EPYC).", "r²SCAN single point with band energies, 3 runs (28 atoms, 108 k-points, spin-polarised): from 43 s (bands at 12 k-points) to 1.7 min (bands at 45 k-points) on 16 vCPUs, summing to 3.4 min.", "Together these used 8.7 vCPU-hours."]}}